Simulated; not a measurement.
{"film": "amorphous Ga–Zn oxide (Ga:Zn = 1:2)", "defect": "one F in place of an O", "series": "F atoms in place of O in amorphous Ga–Zn oxide (Ga:Zn = 1:2), from site to site", "method": "Plane-wave PAW DFT in our DFT code, at the one k-point (¼, ¼, ¼) and at the film's own fixed lattice. r²SCAN found the structures, with the middle of a smooth cutoff at 330 eV in the searches and then at 540 eV. HSE06, DD-PBE0 and HISS are single points at those structures, at 510 eV. DD-PBE0 has 1/ε∞ = 0.302 of exact exchange, by the film's calculated ε∞, and HISS is a double range-separated hybrid. An even number of electrons was relaxed without spin, and then tested for a lower magnetic state in r²SCAN, but not in the hybrids. \"HSE06, relaxed\" is no single point, but has each structure converged again in HSE06. At each charge DFT relaxed starting structures about the site. Where a first round of those gave a form of the wanted sort, with an even number of electrons, a learned potential proposed more. The lowest form of that sort was taken, which needn't be the lowest in the cell. Where hops were searched, it then settled, step by step, into any lower minimum that it reaches with its charge kept, either over less than 0.2 eV or, if that minimum is no hop away, by a way no higher than its lowest hop. The film wasn't annealed about it. At +1 it's the ion F⁻ at the chosen O's site, or within 2.5 Å of it. At −1, r²SCAN searched for a form that traps two further electrons on metals, of which one lies within 4.2 Å of that site or of the ion. Where there is none, or the level (+1/−1) lies over the conduction edge, it's a shallow donor as far as this search shows, and any such trap is at most metastable. Its starts had the ion at or beside its site, so that form and level are for an ion that has had no time to diffuse away. Parting into a neutral vacancy and a distant ion is often lower, and is estimated apart, where both were calculated. That adds the vacancy's formation energy to that of the added ion that is its cell's lowest in r²SCAN, with no interaction or barrier. Charge 0 wasn't searched, since all three traps of one electron that we tested gave it to the band in a larger cell. A formation energy has the Fermi level at the same method's conduction edge, counts F from ½F₂ and O from ½O₂ at rest, and has Kumagai and Oba's correction for a charge's images. A level (q/q′) is the Fermi level at which those charges' lowest forms tie. Unless they say otherwise, levels are counted from the same method's conduction edge in the perfect cell, with its atoms at rest, so a positive one is in the band. The valence edge is that cell's highest filled level, and a level under it means that the holes would rather be in the band. Two charges' forms may lie at different places, and what is calculated from both then includes the energy of that move. The edges are from a 2×2×2 mesh through Γ. Electrons that spread over more than a quarter of the atoms are the band's, and give no value. Atoms' charges and spins, lengths and harmonic wavenumbers are r²SCAN's, the last with all but the defect's own atoms held. A free energy adds the ideal gases, those atoms' modes and an O₂'s spin states, less the chosen O's three modes for each O of the film that those atoms include or replace, and no other change in the film's vibrations or edges. To see whether the glass itself had relaxed, each of r²SCAN's forms was undone and relaxed, which can miss a gain. A form one hop away wasn't, and may include one. It's the end of a hop that was recorded, and others may end lower. In, Ga and Zn count as bonded to O, F or N within 2.65, 2.35 and 2.5 Å, and to Cl within 0.35 more. Two anions are bonded within 2.1 Å, or 2.3 with Cl. A metal's count of O leaves out an added O₂. Its bond to O is broken or made if it passes that length by 0.15 Å on both sides. Coordinates are in Å from the middle of the defect's anions, or from the O that has most of a lone hole, as are a form's distances to the chosen site and to other forms. The film's change leaves out any atom that is added or taken out, with its bonds.", "film's_making": "The film is modelled by 7 cubic, periodic and stoichiometric cells of 156 atoms, with no surface and no hydrogen of their own. A learned potential cooled each from a melt, at 30 K/ps from 1,900 to 700 K, at no pressure. Most compositions were cooled more slowly, but those like this one then tend to crystallise. 1 more of this film's cells was dropped for beginning to crystallise. r²SCAN relaxed the cells to zero pressure, though a cube keeps a shear stress of about 1 GPa, and aged them: it put a vacancy (neutral, and +2) or a proton at each O, or a hydride beside each metal atom, relaxed, undid that and relaxed again, and kept any form that was over 0.04 eV lower with no O–O or metal–metal bond. A wider search can still find lower ones. A sputtered or ALD film isn't made so, and its structure may differ.", "known_errors": "At 30 sites of ten such defects in three compositions, r²SCAN's search was repeated with up to twice the starts and other random shakes. Of their 55 forms, 51 kept their energy within 0.05 eV. The other four differed by 0.3 to 0.5 eV (20 to 35% of r²SCAN's mean gap), two each way, so a search can miss a lower form. The two that fell were among the five traps beside F or Cl, so the level (+1/−1) may well be too high, there by 0.15 eV. In cells four times as large, relaxed again in r²SCAN at the lower cutoff and with no new search, 55 formation energies moved by 0.13 eV, and 39 levels by 0.12 (root mean squares; both about 9% of that gap). Those of charged added O, of two holes and of two trapped electrons moved by up to 0.5. At the same structures, 16 r²SCAN levels differed in VASP by 0.04 eV, and 47 formation energies by 0.08 (root mean squares; 3 and 6% of that gap). From each method's conduction edge, 27 two-electron levels of added O, and of N, F or Cl in an O's place, lay on average 0.60 eV higher in r²SCAN than in the RPA with G₀W₀'s edge, and 0.42 higher in HSE06 (20 and 14% of G₀W₀'s gap). DD-PBE0's and HISS's differed from the RPA's by 2 and 4% of it (root mean squares).", "lab_check": "No energy or level of this defect in an amorphous film was compared with a measurement, so those and their trends with composition are unchecked. In crystals, the enthalpies of making ZnF₂ and GaF₃ from their metals' oxides and F₂, with O₂ given off, were compared with measured ones, at 298 K and with r²SCAN's harmonic modes. HSE06's were 2.5% off (0.05 eV for each F; a root mean square), within our bar of 0.2 eV, r²SCAN's and DD-PBE0's 3%, and HISS's 6%. In crystalline In₂O₃ and ZnO, r²SCAN's search found no form that traps further electrons. That agrees with measured films of In₂O₃ and (Mg,Zn)O, in which F is a shallow donor, though most of their F gives no carrier. HSE06's gap of amorphous InGaZnO₄ is 21% under measured ones, and DD-PBE0's and HISS's are 8 to 9% over.", "cell": {"atoms": "Ga24 Zn48 O84", "side_Å": 12.56, "film's_density_g/cm³": 5.14}, "site": "cell 4, site 104 (Zn4), an O that was chosen at random, apart from its cell's others", "that_O_in_the_perfect_film": {"its_metals_(and_how_many_O_each_has)": "Zn at 1.90 Å (4 O), Zn at 1.92 Å (4 O), Zn at 1.95 Å (3 O), Zn at 2.04 Å (4 O)", "Bader_charge_e": -1.29, "electron's_potential_energy_over_the_mean_at_O_eV": -0.07, "atoms_within_3.5_Å_of_it_xyz": "O 0.00 0.00 0.00; Zn 0.87 0.00 1.69; Zn 1.21 -0.55 -1.39; Zn -1.86 0.09 0.59; Zn -0.13 1.87 -0.81; O 0.70 1.13 -2.41; O -2.01 1.93 0.17; O -0.14 1.41 2.54; O 2.92 0.41 -0.84; O -2.54 -1.53 1.23; O 1.48 -2.33 -1.95; O 1.57 -1.55 2.59"}, "cell's_gap_eV": {"r²SCAN": 1.69, "HSE06": 2.92, "DD-PBE0": 4.14, "HISS": 3.82, "HSE06, relaxed": 2.95}, "calculated_static_permittivity_in_the_correction": 10.6, "charges": [{"charge": "+1", "starting_structures": "26, of which 1 went to another place or bonding", "it_is": "a fluoride ion", "its_anions": [{"atom": "F", "its_metals_(and_how_many_O_each_has)": "Zn at 1.97 Å (3 O), Zn at 2.10 Å (3 O), Zn at 2.13 Å (3 O)", "Bader_charge_e": -0.8}], "from_the_chosen_site_Å": 0.35, "film's_change": {"furthest_move": "Zn by 0.87 Å", "move_over_0.5_Å": "3 Zn and 3 O", "bonds_broken": "2 Zn–O", "bonds_made": "4 Zn–O"}, "atoms_within_3.5_Å_xyz": "F 0.00 0.00 0.00; Zn 1.18 -0.22 -1.57; Zn 0.92 0.34 1.86; Zn -1.88 0.55 0.83; Zn -0.32 2.39 -1.09; O -0.67 1.32 2.21; O 0.56 1.45 -2.46; O -1.99 2.26 -0.07; O 2.80 0.76 -1.04; O -2.68 -1.15 1.11; O 1.34 -2.02 -2.04; O 0.28 -3.13 0.47; O 1.66 -1.27 2.52; O 2.16 1.77 1.80; Zn -1.70 -2.88 0.75; O -1.84 -2.69 -1.27", "its_own_atoms'_wavenumbers_cm⁻¹": [417, 235, 142], "formation_energy_eV": {"r²SCAN": -0.87, "HSE06": -0.61, "DD-PBE0": -0.16, "HISS": -0.37, "HSE06, relaxed": -0.59}, "of_which_the_images'_correction_in_r²SCAN_eV": 0.12, "to_add_for_a_free_energy_eV": {"against": "1 bar of F₂ and 0.2 bar of O₂"}}, {"charge": "−1", "starting_structures": "50, of which 24 shared their charge with a band, or had no bond to hold it", "it_is": "a fluoride ion, with two electrons trapped near it", "its_anions": [{"atom": "F", "its_metals_(and_how_many_O_each_has)": "Zn at 2.01 Å (3 O), Zn at 2.31 Å (2 O), Zn at 2.34 Å (4 O), Zn at 2.39 Å (4 O), Zn at 2.45 Å (3 O)", "Bader_charge_e": -0.81}], "trapped_electrons": {"of_the_highest_filled_level": "Zn with 3 O has 14% (and gains 0.48 e), Zn with 3 O has 12% (and gains 0.36 e), Zn with 2 O has 11% (and gains 0.32 e)", "closest_of_those_metals": "Zn–Zn at 2.50 Å, against 2.94 in the perfect film"}, "from_the_chosen_site_Å": 3.09, "film's_change": {"furthest_move": "Zn by 0.57 Å", "move_over_0.5_Å": "1 Zn"}, "atoms_within_3.5_Å_xyz": "F 0.00 0.00 0.00; Zn -1.95 -0.51 0.05; Zn -0.29 0.60 -2.22; Zn 0.38 1.85 1.38; Zn 1.58 -1.11 1.41; Zn 1.99 0.77 -1.20; O -1.51 -0.86 -1.82; O 0.75 0.32 2.47; O 1.17 2.32 -0.33; O 2.75 -0.77 -0.24; O 0.83 -2.86 0.93; O -1.50 2.44 1.28; O -2.03 -2.20 1.16; Zn -0.47 -2.56 -1.94", "its_own_atoms'_wavenumbers_cm⁻¹": [367, 238, 163], "trapped_electrons'_Kohn–Sham_level_from_the_conduction_edge_eV": {"r²SCAN": -1.01, "HSE06": -1.83, "DD-PBE0": -2.92, "HISS": -2.43, "HSE06, relaxed": -1.77}, "formation_energy_eV": {"r²SCAN": 0.26, "HSE06": 0.04, "DD-PBE0": -0.45, "HISS": -0.22, "HSE06, relaxed": 0.02}, "of_which_the_images'_correction_in_r²SCAN_eV": 0.13, "to_add_for_a_free_energy_eV": {"against": "1 bar of F₂ and 0.2 bar of O₂"}}], "between_the_charges'_forms_in_r²SCAN_Å": {"+1 and −1": 3.0}, "levels_from_the_conduction_edge_eV": {"(+1/−1)": {"r²SCAN": 0.56, "HSE06": 0.32, "DD-PBE0": -0.14, "HISS": 0.07, "HSE06, relaxed": 0.31}}, "stablest_of_these_charges_at_the_conduction_edge,_before_any_hop": {"r²SCAN": "+1", "HSE06": "+1", "DD-PBE0": "−1", "HISS": "+1", "HSE06, relaxed": "+1"}, "those_methods_agree_on_it": false, "formation_energy_of_this_site's_bare_vacancy,_before_any_settling_elsewhere,_by_charge_eV": {"+2": {"r²SCAN": 3.57, "HSE06": 4.01, "DD-PBE0": 5.06, "HISS": 4.91, "HSE06, relaxed": 4.02}, "0": {"r²SCAN": 3.34, "HSE06": 3.21, "DD-PBE0": 3.32, "HISS": 3.6, "HSE06, relaxed": 3.2}}, "energy_of_filling_it_from_½F₂,_with_electrons_at_the_conduction_edge_eV": {"from charge 0 to +1": {"r²SCAN": -4.21, "HSE06": -3.82, "DD-PBE0": -3.48, "HISS": -3.97, "HSE06, relaxed": -3.79}, "from charge +2 to +1": {"r²SCAN": -4.44, "HSE06": -4.61, "DD-PBE0": -5.22, "HISS": -5.29, "HSE06, relaxed": -4.61}}, "if_it_parts_into_that_vacancy_and_a_distant_ion": {"added_ions_compared_in_this_cell": 2, "formation_energy_of_the_lowest_at_−1_eV": {"r²SCAN": -3.46, "HSE06": -3.55, "DD-PBE0": -4.14, "HISS": -4.22, "HSE06, relaxed": -3.56}, "its_sum_with_the_neutral_vacancy's_eV": {"r²SCAN": -0.12, "HSE06": -0.33, "DD-PBE0": -0.82, "HISS": -0.62, "HSE06, relaxed": -0.36}, "that_sum_over_the_searched_form_at_−1_eV": {"r²SCAN": -0.38, "HSE06": -0.38, "DD-PBE0": -0.37, "HISS": -0.39, "HSE06, relaxed": -0.38}, "level_(+1/−1)_with_that_sum,_from_the_conduction_edge_eV": {"r²SCAN": 0.37, "HSE06": 0.14, "DD-PBE0": -0.33, "HISS": -0.12, "HSE06, relaxed": 0.12}}, "notes": ["At charge −1 the ion lies 3.1 Å from its site, so that form may be better seen as an added ion near a neutral vacancy.", "In r²SCAN, HSE06, HISS and relaxed HSE06 it's a shallow donor here, unless the ion can leave its site behind, and this form at −1 is at most metastable."], "note_on_the_runs": "A run of rough relaxations has up to four, with the time of all and the steps of the longest.", "run_times": ["rough r²SCAN relaxations of a search, in our DFT code, 38 runs (156 atoms): 64 to 2,867 s each on 4 vCPUs (AMD EPYC, Intel Xeon).", "relaxations with a learned potential, and not DFT (156 atoms): 4 s on one shared H100.", "r²SCAN relaxation and single point, in our DFT code, 4 runs (156 atoms): 145 to 750 s each on 8 vCPUs (AMD EPYC, Intel Xeon).", "single points in HSE06, DD-PBE0, HISS, with the search for lower states, in our DFT code, 3 runs (156 atoms): 36 to 39 s each on one H100.", "HSE06 relaxation and single point, in our DFT code, 3 runs (156 atoms): 20 to 30 s each on one H100.", "r²SCAN force constants by finite differences, in our DFT code, 3 runs (156 atoms): 162 to 177 s each on 8 vCPUs (AMD EPYC).", "the molecule F₂ in each method, with its modes, in our DFT code (2 atoms): 195 s on 8 vCPUs (AMD EPYC).", "the molecule O₂ in each method, in our DFT code (2 atoms): 43 s on one H200.", "single points in r²SCAN, HSE06, DD-PBE0, HISS, with the search for lower states, in our DFT code (156 atoms): 116 s on one H100.", "single points in HSE06, with the search for lower states, in our DFT code (156 atoms): 33 s on one H100."]}